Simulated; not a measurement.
{"formula": "Cu4CrSe4", "space_group": "I-42m", "property": "magnetocrystalline anisotropy and orbital moments", "method": {"name": "r²SCAN with spin–orbit coupling, in the projected form, by second variation, summed by tetrahedra", "program": "dft", "known_error": "On 20 ferromagnetic metals in our tests, given their measured structures and orders, it had the measured easy direction for 16 and the anisotropy constant within a factor of two for 10, but another order can reverse its sign. r²SCAN has no unique form for spins that can tilt. On 60 random magnets with small cells, in the DFT code but with smearing, older PAW data and coarser k-meshes, the spin–orbit part in its multicollinear form, which we trust less, differed from the projected form's by a median of 21%, and had the other sign for 6. In the projected form, second variation came within 10% of self-consistent runs for 56 of the 58 of those that had both."}, "notes": ["The anisotropy is for 0 K, and includes the dipolar energy. We haven't tested the orbital moments against measurements.", "An element's sites are numbered as they come in the structure.", "The remaining notes are on the crystal's structure and ground state.", "r²SCAN can give a metal moments that are too large, or that the real one lacks, and can choose the wrong order."], "caution": "Some of these results are doubtful; see the notes after them.", "values": {"anisotropy_constant_MJ_per_m3": -0.066, "anisotropy_energy_meV_per_magnetic_atom": -0.072, "easy_plane_at_right_angles_to": "c", "direction_is_clear_of_the_k_point_error": false, "spin_magnetisation_T": 0.13, "orbital_moments_μB": {"spins along c": {"Cu1": 0.01, "Cu2": 0.011, "Cr": -0.023, "Se": 0.004}, "spins along a": {"Cu1": 0.011, "Cu2": 0.011, "Cr": -0.023, "Se": 0.004}}}, "structure": {"cell": {"a": 5.578, "c": 11.234}, "sites": [["Cu", "4c", 0, 0.5, 0], ["Cu", "4e", 0, 0, 0.2461], ["Cr", "2a", 0, 0, 0], ["Se", "8i", 0.2502, 0.2502, 0.1252]], "relaxed_in": "r²SCAN", "starting_structure": "a calculated one from the Alexandria database"}, "ground_state": {"method": "r²SCAN", "program": "dft", "energy_above_hull_meV_per_atom": 89, "magnetic_order": "ferromagnetic"}, "notes_on_the_results": {"notes": ["Spin–orbit coupling is added to the collinear state by second variation. In r²SCAN the spin moments within atomic spheres are Cu1 −0.13, Cu2 −0.13, Cr 2.79, Se −0.10 μB.", "The spins come out lying in the plane at right angles to c. Along c they cost 0.072 meV per magnetic atom more, so K = −0.066 MJ/m³, to within about 0.047 from the k-points and how they are summed. K is too near its error, so which direction is easier isn't settled.", "In meV per magnetic atom, the energy along a less that along c is made of −0.071 from spin–orbit coupling in second variation with smearing, +0.002 from removing the smearing and −0.003 from the dipolar fields between the atoms (without a sample's shape). Half the change in each element's spin–orbit energy is Cu −0.024, Cr −0.002, Se −0.046. That splits what two elements cause together equally between them, and would add up to the first part if second order were exact.", "Orbital moments are means over a site's atoms, projected on orthogonalised (Löwdin) atomic orbitals, in second variation, and positive where parallel to the atom's spin.", "The anisotropy field 2|K|/M would be 1.24 T, but no field, magnetic hardness or energy product is given as a value, since K's sign isn't settled.", "The dipolar part is summed over the spin density of the run without spin–orbit coupling. It leaves out each atom's field on itself, taking an atom to be all the points that lie nearest to it.", "In its projected form, r²SCAN sees the spin density only along the direction that is being tested, so a tilt of the spins away from that direction has no exchange field.", "The finest k-mesh has 1,960 points. The directions' energies are summed on it by tetrahedra, which have no smearing but converge more slowly with the k-mesh. The density, the spin and orbital moments and the elements' shares have a Gaussian smearing of 0.1 eV. The PAW data and the cutoff, of 528 eV, are the defaults of the DFT code."]}, "run_times": {"this_property": ["r²SCAN single point (9 atoms, 245 k-points, spin-polarised): 41 s on 4 vCPUs (Intel Xeon).", "NumPy and SciPy, dipolar sum over the spin density: 8 s on 4 vCPUs (Intel Xeon).", "r²SCAN single point with force-theorem magnetic anisotropy, continued from the converged state (9 atoms, 245 k-points, 1,960-point k-mesh for the non-self-consistent bands, spin-polarised): 5.6 min on 4 vCPUs (Intel Xeon).", "Together these used 26 vCPU-minutes."]}}